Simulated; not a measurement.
{"formula": "CaLa9Cr5Ti5O30", "space_group": "P1", "property": "band gap", "method": {"name": "HSE06, without phonons or spin–orbit coupling", "program": "dft", "known_error": "In our tests on 44 magnetic insulators of 3d metals, HSE06 missed the measured gap, mostly an edge of absorption, by 0.7 eV on average, and was usually too wide."}, "notes": ["The least direct gap is taken within one spin.", "HSE06 can hold up moments and open a false gap in a compound that is really a metal, as many with one d electron or a mixed valence are.", "Coordinates of k are in the reciprocal axes of the conventional cell.", "The remaining notes are on the crystal's structure and ground state.", "r²SCAN+U can choose the wrong magnetic order, or give one to a crystal that really has none."], "caution": "The crystal's structure or ground state is in some doubt; see the notes after the results.", "structure": {"cell": {"a": 5.534, "b": 9.611, "c": 12.336, "alpha": 75.16, "beta": 77.86, "gamma": 73.96}, "sites": [["Ca", "1a", -0.0164, 0.0033, 0.0047], ["La", "1a", 0.0061, 0.4969, 0.4977], ["La", "1a", 0.205, 0.8963, 0.6955], ["La", "1a", 0.1928, 0.3958, 0.2028], ["La", "1a", 0.4075, 0.2936, 0.8992], ["La", "1a", 0.3906, 0.8012, 0.4028], ["La", "1a", 0.6, 0.204, 0.5978], ["La", "1a", 0.6038, 0.6881, 0.0974], ["La", "1a", 0.7993, 0.5971, 0.7973], ["La", "1a", 0.8038, 0.0949, 0.2986], ["Cr", "1a", 0.1991, 0.1481, 0.4504], ["Cr", "1a", 0.4, 0.5498, 0.6481], ["Cr", "1a", 0.5985, 0.4457, 0.35], ["Cr", "1a", 0.7983, 0.8487, 0.5498], ["Cr", "1a", 0.8031, 0.3429, 0.0484], ["Ti", "1a", -0.001, 0.7475, 0.2479], ["Ti", "1a", 0.0015, 0.2457, 0.751], ["Ti", "1a", 0.199, 0.648, 0.9485], ["Ti", "1a", 0.4012, 0.0466, 0.1473], ["Ti", "1a", 0.5952, 0.9471, 0.8512], ["O", "1a", 0.0658, 0.4581, 0.9832], ["O", "1a", 0.0643, 0.1685, 0.1108], ["O", "1a", 0.1275, 0.2279, 0.5898], ["O", "1a", 0.0696, 0.661, 0.1065], ["O", "1a", 0.144, 0.4317, 0.7119], ["O", "1a", 0.1327, 0.7225, 0.5879], ["O", "1a", 0.2637, 0.8569, 0.1873], ["O", "1a", 0.269, 0.5654, 0.3107], ["O", "1a", 0.3282, 0.6282, 0.7881], ["O", "1a", 0.2618, 0.0675, 0.3131], ["O", "1a", 0.35, 0.1189, 0.7825], ["O", "1a", 0.3301, 0.8385, 0.9138], ["O", "1a", 0.4645, 0.976, 0.5117], ["O", "1a", 0.4614, 0.2654, 0.3846], ["O", "1a", 0.541, 0.0243, 0.9839], ["O", "1a", 0.4717, 0.471, 0.5079], ["O", "1a", 0.5479, 0.5178, 0.984], ["O", "1a", 0.5365, 0.2333, 0.1137], ["O", "1a", 0.6592, 0.6697, 0.5811], ["O", "1a", 0.6602, 0.3802, 0.7106], ["O", "1a", 0.7334, 0.4242, 0.1896], ["O", "1a", 0.6702, 0.8652, 0.71], ["O", "1a", 0.7305, 0.9263, 0.1867], ["O", "1a", 0.7369, 0.627, 0.3149], ["O", "1a", 0.8563, 0.0624, 0.7786], ["O", "1a", 0.8516, 0.7716, 0.909], ["O", "1a", 0.9212, 0.8287, 0.393], ["O", "1a", 0.8769, 0.2627, 0.9087], ["O", "1a", 0.9409, 0.0274, 0.5188], ["O", "1a", 0.9324, 0.3203, 0.391]], "relaxed_in": "r²SCAN+U (U = 1 eV on Cr and 1.4 eV on Ti)", "starting_structure": "a calculated one from the Materials Project"}, "values": {"band_gap_eV": 1.65, "gap_type": "indirect", "valence_top_at": "zone-boundary point k = (0.5, 0, 0.5)", "conduction_bottom_at": "Γ", "least_direct_gap_eV": 1.75, "least_direct_gap_at": "zone-boundary point k = (0.5, 0, 0.5)", "sizes_of_the_largest_moments_within_atomic_spheres_μB": {"Cr": 2.4, "Ti": 0.64}}, "ground_state": {"method": "r²SCAN+U", "program": "dft", "energy_above_hull_meV_per_atom": 17, "band_gap_eV": 0.92, "magnetic_order": "ferrimagnetic", "kind_of_order_is_decided_in_this_method": false}, "notes_on_the_results": {"notes": ["Both edges belong to the minority spin.", "The remaining notes are on the crystal's structure and ground state.", "The lowest calculated mixture of competing phases rests on the fitted energy of Cr, with which that metal's compounds are usually off by 0.1 eV for each of its atoms, and seldom by over 0.3. Alloys and other metal-rich compounds of Cr are left out in r²SCAN+U, and one of them might lower the mixture.", "The magnetic order is undecided, since the lowest states are too close to rank with confidence."]}, "run_times": {"this_property": ["HSE06 single point with band energies (50 atoms, 16 k-points, bands at 4 k-points, spin-polarised): 9.7 min on 32 vCPUs (Intel Xeon)."]}}